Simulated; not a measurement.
{"formula": "Y6Sb3AsSe2", "space_group": "C2/m", "property": "Mössbauer parameters", "of": {"nucleus": "121Sb"}, "method": {"name": "r²SCAN+rVV10", "program": "dft", "known_error": "In our tests its isomer shifts missed 16 measured ones by 0.5 mm/s on average, and its quadrupole couplings missed 83 measured ones of various elements, three of them Sb's, by 10% in the median."}, "notes": ["The parameters are for atoms at rest. Velocities are for the γ ray of 37.13 keV. The coupling is eQVzz, for the ground level's tabulated quadrupole moment Q of −543 mb (Stone, IAEA, INDC(NDS)-0833, 2021). A site's number counts its element's sites in the structure's order.", "The isomer shift is against InSb, from the density at the nucleus by a straight line that is fitted to the measured shifts of 16 sites. In our tests that line put InSb itself at +0.47 mm/s, and not at zero. How well it ranks similar crystals hasn't been tested.", "Spin–orbit coupling is left out, which can move the gradients at and beside Sb. In our tests it moved some heavy elements' by next to nothing, and Bi's in Bi₂Se₃ by over half."], "structure": {"cell": {"a": 7.318, "b": 12.677, "c": 7.319, "beta": 109.46}, "sites": [["Y", "4i", 0.2535, 0, 0.7399], ["Y", "8j", 0.2426, 0.3366, 0.7379], ["Sb", "2a", 0, 0, 0], ["Sb", "4g", 0, 0.3309, 0], ["As", "2d", 0, 0.5, 0.5], ["Se", "4h", 0, 0.166, 0.5]], "relaxed_in": "r²SCAN+rVV10", "starting_structure": "a calculated one from the Alexandria database"}, "values": {"sites": {"Sb1": {"isomer_shift_mm_per_s": 1.63, "quadrupole_coupling_mm_per_s": -1.54, "Vzz_1e21_V_per_m2": 3.51, "asymmetry": 0.02, "Vzz_axis": "at 76° to its shortest bond (to Y)"}, "Sb2": {"isomer_shift_mm_per_s": 1.63, "quadrupole_coupling_mm_per_s": -0.99, "Vzz_1e21_V_per_m2": 2.27, "asymmetry": 0.61, "Vzz_axis": "at 72° to its shortest bond (to Y)"}}, "mean_isomer_shift_mm_per_s": 1.63}, "ground_state": {"method": "r²SCAN+rVV10", "program": "dft", "energy_above_hull_meV_per_atom": 17, "magnetic_order": "none"}, "notes_on_the_results": {"notes": ["By Löwdin's projections, Sb1's valence shell holds 1.50 s and 4.00 p electrons, of which the p orbital along the axis of Vzz holds 1.33 electrons, and the two across it 1.33 each on average; Sb2's valence shell holds 1.50 s and 4.00 p electrons, of which the p orbital along the axis of Vzz holds 1.34 electrons, and the two across it 1.33 each on average. These counts move charge from anions to cations, so they compare only between sites with like neighbours, and to about 0.03 electron. In our tests an imbalance of under 0.2 electron followed the gradient poorly. In a few test crystals an s electron was worth about −19 mm/s of shift, and a p electron +1."]}, "run_times": {"this_property": ["r²SCAN+rVV10 single point with electric field gradients, 2 runs (12 atoms): 21 s (288 k-points) and 32 s (576 k-points) on 16 vCPUs (AMD EPYC).", "r²SCAN+rVV10 single point (12 atoms, 288 k-points): 29 s on 16 vCPUs (AMD EPYC).", "Together these used 22 vCPU-minutes."]}}